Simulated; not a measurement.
{"formula": "La6PtAg5", "space_group": "Cmmm", "property": "surface energy and work function", "of": {"face": "(0 1 0)", "termination": "Ag, with Ag at 0.17 Å and 2 La at 0.38 Å beneath it as cut"}, "method": {"name": "r²SCAN on a slab", "program": "dft", "known_error": "In our r²SCAN tests, work functions were 0.2 eV too low on average and up to 0.7 (37 faces of 16 crystals), and five elements' mean surface energies within 21% of measurement; compounds' are untested."}, "notes": ["The surface stress is rough: in our test on one face of a metal, it went from 0.8 to 1.9 N/m with the mesh and the thickness.", "The cut breaks 19.8 La–Ag (3.19 to 3.37 Å), 9.9 Ag–Ag (3.45 to 3.68 Å) and 9.9 La–La (3.99 Å) bonds per nm², for the two new faces together.", "The slab is bare and stoichiometric. A learned potential (PET-OMat) chose its cut and starting positions, from which r²SCAN relaxed it. A reconstruction may have been missed, and no other thickness was tried.", "The values leave out spin–orbit coupling."], "values": {"surface_energy_J_per_m2": 0.77, "work_function_eV": 2.86, "tensile_surface_stress_averaged_over_directions_N_per_m": 1.4, "outer_atoms_move_out_from_slab_middle_A": {"Ag": -0.41}}, "structure": {"cell": {"a": 5.321, "b": 16.096, "c": 7.598}, "sites": [["La", "4k", 0, 0, 0.2346], ["La", "8n", 0, 0.3423, 0.2446], ["Pt", "2b", 0.5, 0, 0], ["Ag", "2c", 0.5, 0, 0.5], ["Ag", "4i", 0, 0.1815, 0], ["Ag", "4j", 0, 0.171, 0.5]], "relaxed_in": "r²SCAN", "starting_structure": "a calculated one from the Alexandria database", "slab": {"atoms": 24, "thickness_A": 16.1, "surface_cell": {"a": 5.32, "b": 7.6, "gamma": 90.0}}}, "ground_state": {"method": "r²SCAN", "program": "dft", "energy_above_hull_meV_per_atom": 24, "magnetic_order": "none"}, "run_times": {"this_property": ["The learned potential PET-OMat, first guess at the structure, which DFT may not use (12 atoms): 9 s on 4 vCPUs (AMD EPYC).", "The learned potential PET-OMat, screening and relaxations of candidate slabs, 3 runs (at most 112 atoms): from 34 s (1 face) to 3.9 min (14 faces) on 16 vCPUs (Intel Xeon), summing to 5.4 min.", "r²SCAN relaxation in a fixed cell (24 atoms, 35 k-points, cell with vacuum, 4 steps): 1.8 min on 4 vCPUs (Intel Xeon 6975P-C).", "r²SCAN relaxation in a fixed cell (48 atoms, 15 k-points, cell with vacuum, 3 steps): 61 s on 16 vCPUs (Intel Xeon).", "r²SCAN single point, 2 runs: 2.0 min (12 atoms, 792 k-points) and 3.4 min (24 atoms, 88 k-points, cell with vacuum) on 4 vCPUs.", "r²SCAN single point (48 atoms, 32 k-points, cell with vacuum): 81 s on 16 vCPUs (AMD EPYC).", "r²SCAN single point (12 atoms, 800 k-points): 7 s on one H100 GPU.", "r²SCAN relaxation in a fixed cell, 2 runs (cell with vacuum, 5 steps): 41 s (24 atoms, 49 k-points) and 79 s (48 atoms, 21 k-points) on 16 vCPUs (AMD EPYC).", "r²SCAN single point, 4 runs: from 56 s (24 atoms, 121 k-points, cell with vacuum) to 86 s (48 atoms, 44 k-points, cell with vacuum) on 16 vCPUs, summing to 4.6 min.", "Together these used 4.3 vCPU-hours and 7 s of an H100.", "These runs were for 4 cuts of its faces together."]}}